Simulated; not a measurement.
{"formula": "Zr3Fe2Si4", "space_group": "C2/m", "property": "plasma frequency and Fermi velocity", "method": {"name": "r²SCAN", "program": "The DFT code and BoltzTraP2 26.3.1", "known_error": "In our tests on 28 metals, its plasma frequencies missed the measured ones by 13% in the median and were mostly too high, most of all in the magnets Fe and FeSn, at 1.7 and 2.6 times the measured."}, "notes": ["BoltzTraP2 interpolated the bands from 3151 irreducible k-points. The sums over the Fermi surface are at 300 K, without spin–orbit coupling, averaged over magnetic domains. The plasma frequency is Drude's, unscreened. All electrons are taken to have one mean free path λ, which isn't calculated. Correlations that make electrons heavier are left out.", "These are the figures of the magnetic order that is given, and can change much with that order.", "The remaining notes are on the crystal's structure and ground state.", "r²SCAN puts the magnetic metals Cr, Fe and Co too low in energy beside many of their compounds, so one that has been made can seem unstable, most of all where that element is among its competing phases.", "r²SCAN can give a metal moments that are too large, or that the real one lacks, and can choose the wrong order."], "caution": "The crystal's structure or ground state is in some doubt; see the notes after the results.", "structure": {"cell": {"a": 9.853, "b": 3.949, "c": 7.617, "beta": 108.64}, "sites": [["Zr", "2a", 0, 0, 0], ["Zr", "4i", 0.3712, 0, 0.3068], ["Fe", "4i", 0.3167, 0, 0.6438], ["Si", "4i", 0.0913, 0, 0.4076], ["Si", "4i", 0.2838, 0, 0.9265]], "relaxed_in": "r²SCAN", "starting_structure": "a calculated one from the Alexandria database"}, "values": {"plasma_frequency_eV": 2.02, "rms_fermi_velocity_1e5_m_per_s": 2.37, "resistivity_times_mean_free_path_1e-16_ohm_m2": 30.8, "lowest_plasma_frequency_eV": 1.81, "highest_plasma_frequency_eV": 2.19, "resistivity_times_mean_free_path_along_best_axis_1e-16_ohm_m2": 27.7, "resistivity_times_mean_free_path_along_worst_axis_1e-16_ohm_m2": 37.0}, "ground_state": {"method": "r²SCAN", "program": "dft", "energy_above_hull_meV_per_atom": 44, "magnetic_order": "antiferromagnetic"}, "notes_on_the_results": {"notes": ["The plasma frequency is 2.19 eV at 2° from [101], 2.05 along b and 1.81 at 13° from [10−1], with a root mean square of 2.02. On their own k-mesh, these sums have 0.44 states per eV and atom at the Fermi level.", "The resistivity times λ is 27.7 × 10⁻¹⁶ Ω m² at 10° from [101], 29.2 along b and 37.0 at 5° from [10−1], with a harmonic mean of 30.8.", "The remaining notes are on the crystal's structure and ground state.", "In its magnetic order, a distortion strains the crystal by up to 0.2% and shifts atoms by up to 0.02 Å, which is averaged out in the structure that is given."]}, "run_times": {"this_property": ["r²SCAN single point with band energies, 13 runs (18 atoms, 400 k-points, spin-polarised): from 2.0 min (bands at 136 k-points) to 2.8 min (bands at 525 k-points) on 16 vCPUs (AMD EPYC), summing to 32 min.", "BoltzTraP2, band interpolation and Boltzmann transport, 4 runs (18 atoms, 12 bands): from 4 s (136 irreducible k-points) to 49 s (3,151 irreducible k-points) on 4 vCPUs (Intel Xeon), summing to 63 s.", "Together these used 8.7 vCPU-hours."]}}